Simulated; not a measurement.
{"formula": "Ca3Co4P4", "space_group": "I-43m", "property": "surface energy and work function", "of": {"face": "(2 1 1)", "terminations": ["Ca (out of CaCoP), with P at 0.74 Å beneath it as cut", "CoP (out of CaCoP), with 2 Co at 0.76 Å beneath it as cut"]}, "method": {"name": "r²SCAN on a slab", "program": "dft", "known_error": "In our r²SCAN tests on four faces of Fe and Ni, work functions were 0.25 to 1.0 eV too low, and Fe's mean surface energy matched measurement; other magnets' are untested."}, "notes": ["The surface stress is rough: in our test on one face of a metal, it went from 0.8 to 1.9 N/m with the mesh and the thickness.", "The moments are sizes, for each element's outermost atoms, however deep those lie. Each is within a sphere whose radius is about 0.4 of its atom's shortest bond, so a change in that bond at the face changes the value by that alone.", "The cut shares one plane's atoms unevenly between the two sides, and a face that ends in a whole plane can have very different values.", "The cut breaks 20.2 Ca–P (2.85 to 3.36 Å), 10.1 Co–P (2.18 to 2.28 Å) and 5.0 Co–Co (2.65 Å) bonds per nm², for the two new faces together.", "The slab's two sides differ, so its energy and stress are their means, and any pair of numbers is in the order of the terminations.", "The slab is bare and stoichiometric. A learned potential (PET-OMat) chose its cut and starting positions, from which r²SCAN relaxed it, with its middle held. A reconstruction may have been missed, and no other thickness was tried.", "The remaining notes are on the crystal's structure and ground state.", "r²SCAN puts the magnetic metals Cr, Fe and Co too low in energy beside many of their compounds, so one that has been made can seem unstable, most of all where that element is among its competing phases.", "r²SCAN can give a metal moments that are too large, or that the real one lacks, and can choose the wrong order."], "caution": "Some of these results are doubtful; see the notes after them.", "structure": {"cell": {"a": 6.967}, "sites": [["Ca", "6b", 0, 0.5, 0.5], ["Co", "8c", 0.1343, 0.1343, 0.1343], ["P", "8c", 0.315, 0.315, 0.315]], "relaxed_in": "r²SCAN", "starting_structure": "a calculated one from the Alexandria database", "slab": {"atoms": 44, "thickness_A": 11.4, "surface_cell": {"a": 6.03, "b": 9.85, "gamma": 90.0}}}, "values": {"mean_surface_energy_J_per_m2": 1.36, "work_function_eV": [2.69, 3.85], "mean_tensile_surface_stress_averaged_over_directions_N_per_m": 1.0, "outer_atoms_move_out_from_slab_middle_A": [{"Ca": -0.08}, {"Co": -0.25, "P": -0.04}], "moment_within_spheres_of_topmost_atoms_μB": [{"Co": 0.43}, {"Co": 1.33}], "their_moment_within_spheres_in_the_crystal_μB": [{"Co": 0.56}, {"Co": 0.56}]}, "ground_state": {"method": "r²SCAN", "program": "dft", "energy_above_hull_meV_per_atom": 42, "magnetic_order": "ferromagnetic", "kind_of_order_is_decided_in_this_method": false}, "notes_on_the_results": {"notes": ["Those differ slightly, which adds to the error of any difference between the runs, and can by itself fail a check.", "The slab was started in the crystal's magnetic order, and no other was tried, but the spins of some Co atoms near a face turned over.", "The remaining notes are on the crystal's structure and ground state.", "The magnetic order is undecided, since the lowest states are too close to rank with confidence."]}, "run_times": {"this_property": ["The learned potential PET-OMat, first guess at the structure, which DFT may not use (11 atoms): 8 s on 4 vCPUs (Intel Xeon).", "The learned potential PET-OMat, screening and relaxations of candidate slabs, 3 runs (at most 96 atoms): from 1.8 min to 2.8 min (both of those: 1 face) on 16 vCPUs, summing to 7.0 min.", "r²SCAN relaxation in a fixed cell, 5 runs (spin-polarised, cell with vacuum): from 2.2 min (33 atoms, 36 k-points, 6 steps) to 10 min (66 atoms, 24 k-points, 5 steps) on 16 vCPUs, summing to 33 min.", "r²SCAN single point, 11 runs (spin-polarised): from 70 s (11 atoms, 1,216 k-points) to 8.1 min (66 atoms, 36 k-points, cell with vacuum) on 16 vCPUs, summing to 37 min.", "r²SCAN relaxation in a fixed cell (33 atoms, 36 k-points, spin-polarised, cell with vacuum, 5 steps): 18 min on 16 vCPUs (AMD EPYC).", "Together these used 25 vCPU-hours.", "These runs were for 6 cuts of its faces together."]}}